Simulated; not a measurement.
{"formula": "Pd8SnBi2", "space_group": "Immm", "property": "optical response and colour of a metal", "method": {"name": "r²SCAN", "program": "dft", "known_error": "In our tests on 21 metals, its reflectance near 633 nm missed the measured one by 4 percentage points in the median, but by 19 to 28 in copper, TiN and AuAl₂, and in an earlier test by 38 in VN."}, "notes": ["The spectrum is that of independent particles, without local fields or spin–orbit coupling. The free electrons' damping isn't calculated, but taken as 0.1 eV. The transitions between bands are smeared by 0.1 eV, and their lifetimes, which would smooth peaks and dips, are left out.", "A reflectance is a flat surface's at normal incidence, and the colour is that of its mirror reflection in daylight. They and ε are means over polarisations. The film is free-standing and has that mean ε, and the sunlight is AM1.5G. The sphere is far smaller than the wavelength, and a value for a range is a mean over photon energy.", "The lowest plasmon is taken as the first energy at which ε₁ rises through zero with an ε₂ under 2, or under 5 if that zero is sharp."], "structure": {"cell": {"a": 3.99, "b": 8.04, "c": 12.165}, "sites": [["Pd", "4g", 0, 0.2429, 0], ["Pd", "4i", 0, 0, 0.1669], ["Pd", "8l", 0, 0.2506, 0.3357], ["Sn", "2b", 0, 0.5, 0.5], ["Bi", "4j", 0.5, 0, 0.3443]], "relaxed_in": "r²SCAN", "starting_structure": "a calculated one from the Alexandria database"}, "values": {"unscreened_plasma_energy_of_free_electrons_eV": 4.89, "least_unscreened_plasma_energy_over_polarisations_eV": 3.81, "polarisation_of_plasmon_and_onset": "along b", "lowest_plasmon_eV": null, "interband_onset_eV": null, "reflectance_percent": {"450 nm": 55, "550 nm": 59, "633 nm": 62, "650 nm": 62}, "permittivity_at_633_nm": {"ε1": -7.8, "ε2": 20}, "interband_ε2": {"0.5 eV": 81, "0.75 eV": 47, "1 eV": 35, "1.25 eV": 29, "1.5 eV": 24, "2 eV": 19, "3 eV": 9.9, "5 eV": 7.2}, "plasmonic_quality_−ε1/ε2_at_633_nm": 0.4, "colour_CIELAB": {"L*": 82, "a*": 1, "b*": 5, "C*": 5}, "sunlight_absorbed_by_an_opaque_piece_percent": 36, "daylight_through_a_10_nm_film_percent": 27, "width_of_hyperbolic_range_eV": 0.0, "absorption_of_a_small_sphere_in_water_um2_per_um3": {"400 to 700 nm": 20, "700 to 1350 nm": 4.8}, "mean_interband_ε2_from_800_to_2500_nm": 40}, "ground_state": {"method": "r²SCAN", "program": "dft", "energy_above_hull_meV_per_atom": 28, "magnetic_order": "none"}, "notes_on_the_results": {"notes": ["The free electrons' plasma energy is 4.89 eV (3.8 along a, 6.3 along b and 4.2 along c). The plasmon is given for light polarised along b, where the crystal conducts best. That polarisation's ε₁ first rises through zero at 9.35 eV, but with an ε₂ of 2.8 that is too damped to count as a plasmon. With such a loss a zero counts only if its width is under a fifth of its energy, and this one's width is more than that energy. That polarisation has no plasmon up to 24 eV.", "For light polarised along b, the ε₂ of the transitions between bands is already over 1 at 0.3 eV, the lowest energy that is looked at, so no onset is given.", "At 633 nm, depending on the polarisation, it reflects 62% along a, 65% along b and 60% along c, a contrast of 5 points.", "The absorption of a small sphere of it in water has no strong, clear peak between 0.5 and 5 eV, but rises to 62 μm² per μm³ by 5 eV. The sphere's plasmon needs ε₁ near −3.5 and a small ε₂.", "From 4.10 eV to 4.89 eV, ε₁ is negative for one polarisation and positive for another, and that is the widest of several such stretches. But to count as hyperbolic it has to be larger in size than ε₂ in both, and no such range is 0.05 eV wide. Within that stretch it comes nearest at 4.56 eV, where ε is −0.08 + 7.3i along a, −1.5 + 6.1i along b and 0.74 + 7.0i along c."]}, "run_times": {"this_property": ["r²SCAN single point with independent-particle optics (11 atoms, 324 k-points, 162-point k-mesh for the optics, 193 bands, k·p interpolation between the k-points): 1.7 min on 4 vCPUs (AMD EPYC)."]}}